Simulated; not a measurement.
{"formula": "Ag3Mg2RuO6", "space_group": "C2/m", "property": "magnetic ground state among collinear orders", "method": {"name": "r²SCAN", "program": "dft", "known_error": "On insulators without a U in our tests, it told rightly whether a magnet has a net moment or is an antiferromagnet in 124 of 135, missed measured ordered moments by 0.4 μB on average, and gave an order to 9 of 22 that really have none. Its competing phases and elements may have used any of our builds. Put on one zero, their energies agreed within 0.13 meV per atom in nine of ten, but about one magnetic run in fifty ended in another state."}, "notes": ["The moments are spins alone, and a site's is that within a sphere whose radius is about 0.4 of its atom's shortest bond. That holds only a third to three quarters of a 4d or 5d ion's spin.", "A label such as O1 counts that element's sites, in the structure's order."], "caution": "Some of these results are doubtful; see the notes after them.", "values": {"magnetic_order": "antiferromagnetic", "kind_of_order_is_decided_in_this_method": true, "net_moment_μB_per_formula_unit": 0.0, "site_moments_μB": {"Ru": [1.61, -1.61], "O1": [0.08, -0.08], "O2": [0.08, -0.08]}, "list_of_orders": [{"order": "the ground state's order (spins opposed in all of the Ru–Ru pairs at 5.22 Å and all at 6.42 Å)", "energy_meV_per_magnetic_atom": -12.4}, {"order": "spins opposed in half of the Ru–Ru pairs at 5.22 Å and none at 6.42 Å", "energy_meV_per_magnetic_atom": -10.9}, {"order": "spins opposed in none of the Ru–Ru pairs at 5.22 Å and all at 6.42 Å", "energy_meV_per_magnetic_atom": -10.2}, {"order": "spins opposed in half of the Ru–Ru pairs at 5.22 Å and all at 6.42 Å", "energy_meV_per_magnetic_atom": -6.4}, {"order": "parallel spins", "energy_meV_per_magnetic_atom": 0}]}, "structure": {"cell": {"a": 5.283, "b": 8.993, "c": 6.422, "beta": 113.26}, "sites": [["Ag", "2a", 0, 0, 0], ["Ag", "4g", 0, 0.3306, 0], ["Mg", "4h", 0, 0.3341, 0.5], ["Ru", "2c", 0, 0, 0.5], ["O", "4i", 0.4003, 0, 0.6832], ["O", "8j", 0.0752, 0.1587, 0.3218]], "relaxed_in": "r²SCAN", "starting_structure": "a calculated one from the Alexandria database"}, "ground_state": {"method": "r²SCAN", "program": "dft", "energy_above_hull_meV_per_atom": 24}, "notes_on_the_results": {"notes": ["By their coarse meshes of k-points, the list's energies can be several meV off.", "In a separate calculation of its elastic constants at 0 K, a strain lowered the structure's energy, so it came out mechanically unstable. These values are for it undistorted.", "Started from a learned potential's guess instead, DFT relaxes the crystal into another form, with space group C2/m and 12.48 Å³ per atom, which is 98 meV per atom lower, and which the energy above the hull doesn't count. That form is antiferromagnetic, with moments of up to 1.60 μB within atomic spheres.", "Spins are opposed in all of the Ru–Ru pairs at 5.22 Å and in none at 5.28 Å.", "This is the lowest state found from seven collinear starts. The list's distances and energies, per Ru, are from rougher runs with fewer k-points, on the structure relaxed from parallel spins. With the full k-points, and relaxed only where that promised a gain, this state lies 12.5 meV per Ru below parallel spins. Relaxing this order promised next to no gain, so its structure is the one to which the parallel start relaxed. The list leaves out further states, from −3.7 up.", "Without a U, the gap in r²SCAN of a compound with moments on an open d shell can be several times too narrow.", "The ground state leaves out spin–orbit coupling, which is strong on Ru, and can change or remove the moments, and with them the order and any gap."]}}